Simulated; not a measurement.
{"subject": "Diffusion of one Zn adatom at an A step (with a square microfacet) of Al(111)", "series": ["Adatoms at an A step (with a square microfacet) of Al(111), in which the adatom changes", "Zn adatoms at an A step (with a square microfacet) of metals' close-packed faces, in which the substrate's metal changes"], "substrate": "The cell has Al₈₀ and one adatom, in 11.28 × 11.63 Å at 90°, and is 24.7 Å high. It was cut from the fcc crystal (a = 3.990 Å in r²SCAN+rVV10), with close-packed rows along x, and its lowest 40 atoms are held. The slab is the vicinal (3 2 2) face, whose straight steps have no kinks and lie only four or five rows apart. The clean slab was relaxed in each semilocal method, also from one random shake, which found nothing lower by over 0.02 eV. No other reconstruction was tried, whatever the real face does.", "method": {"r²SCAN+rVV10": "Plane-wave PAW in the DFT code, with a cutoff of 450 eV (the middle of a smooth one), 3 × 3 k-points centred on Γ, Gaussian smearing of 0.15 eV extrapolated to zero, and a dipole correction. Sites and saddles were run without spin, unless a test of each found a lower magnetic state. Each site and saddle is converged to 0.03 eV/Å on DFT's own forces, and each saddle's DFT curvature along its path is negative or nearly zero, unless a doubt says otherwise. Forces had an SCF tolerance of 1e-6 eV an atom, which is looser than the default. Each energy had the default, and the program's search for lower electronic states.", "PBEsol": "Converged in the same way at its own lattice constant (+0.6%), with a cutoff of 420 eV. Its points began at r²SCAN+rVV10's, and it had no search of its own for other sites or paths.", "RPBE": "Converged in the same way at its own lattice constant (+1.9%), with a cutoff of 420 eV. Its points began at r²SCAN+rVV10's, and it had no search of its own for other sites or paths.", "search": "The learned potential PET-MAD-S v1.6.0, corrected to this case's 35 r²SCAN+rVV10 points, proposed the structures. From 19 unlike places it found 5 sites and traced 3 paths between sites, and 2 exchanges with one surface atom, of which DFT followed the lowest if it came within about 0.6 eV of the hops. Every energy here is DFT's, but which sites a saddle joins, and the stability of each point in other directions, rest on that corrected potential.", "left_out": "The energies have no zero-point or thermal part, and no spin–orbit coupling. The cell is neutral, and the surface has no defects but those named."}, "known_errors": ["Against 5 measured barriers along steps, r²SCAN+rVV10's median error is 35% (0.27 eV), and against 10 measured Ehrlich–Schwoebel barriers it is 0.15 eV (120% of their mean size), with 0.68 eV the worst. PBEsol's are 39% and 136%, and RPBE's 30% and 98%. Always guessing the median measured value would err by 18% and 0.05 eV (44%), so both miss our marks. It was noticed afterwards that one measured descent probably counts from a trap at the step's brink. Counted so, r²SCAN+rVV10's median error falls to 0.10 eV (85%), which still misses. Real steps have kinks, at which descent can be easier. On flat faces, mostly of metals, r²SCAN+rVV10's barriers have a median error of 26% against 87 measurements, which misses our mark of 20%.", "Against 26 measured adsorption energies of metal atoms, nearly all on metals, r²SCAN+rVV10's median error is 26% (0.53 eV; always guessing the measured median gives 15%), and it binds too strongly in 21. That misses our mark of 10%.", "A harder search from other starts, begun on another potential, was made for 7 random cases of this sort (1 slower one had not ended, and may do worse). It changed none of 27 barriers by over 0.03 eV, and 1 more had a value in only one of the searches. Rearranged structures are only met by chance, and it met one over 0.1 eV below the usual search's lowest in none of those cases.", "In 4 random cases at steps, one more layer with a finer k-mesh and more vacuum changed barriers by a mean of 0.02 eV (4% of their mean size) and at most 0.05 eV, and adsorption energies by a mean of 0.01 eV (1% or less of their mean size) and at most 0.01 eV. It changed one case's Ehrlich–Schwoebel barriers by more, from +0.09 to -0.06 eV by a hop, and from -0.07 to -0.16 by exchange. Wider terraces weren't tried. "], "meanings": "An adsorption energy is from the clean slab and the free atom, and is negative where the atom binds. The terrace's hop runs along the step, between the first and second rows behind the edge's own. A barrier for descending counts from the lowest site at the brink, or from the terrace's if the brink has none. An Ehrlich–Schwoebel barrier is the descent's saddle less that of the terrace's hop. In an exchange the adatom takes the place of an atom of the edge, and pushes it out to the step's foot. Exchange on the terrace and along the foot isn't covered, though on some (100) faces it is the terrace's easier move.", "energies_eV": {"barrier for hopping on the terrace": {"r²SCAN+rVV10": 0.042, "PBEsol": 0.043, "RPBE": 0.038}, "barrier for hopping along the step's foot": {"r²SCAN+rVV10": 0.389, "PBEsol": 0.336, "RPBE": 0.262}, "barrier for descending by a hop": {"r²SCAN+rVV10": 0.154, "PBEsol": 0.178, "RPBE": 0.098}, "Ehrlich–Schwoebel barrier, by a hop": {"r²SCAN+rVV10": 0.077, "PBEsol": 0.104, "RPBE": 0.034}, "barrier for descending by exchange": {"r²SCAN+rVV10": 0.011, "PBEsol": 0.007, "RPBE": 0.051}, "Ehrlich–Schwoebel barrier, by exchange": {"r²SCAN+rVV10": -0.066, "PBEsol": -0.068, "RPBE": -0.013}, "energy at the step's foot, from the terrace": {"r²SCAN+rVV10": -0.816, "PBEsol": -0.721, "RPBE": -0.507}, "adsorption energy at the step's foot": {"r²SCAN+rVV10": -1.684, "PBEsol": -1.607, "RPBE": -0.87}}, "agreement_between_methods": ["The barrier for hopping along the step's foot spans 0.127 eV among these 3 methods, or 39% of their mean size.", "The adsorption energy at the step's foot spans 0.814 eV among these 3 methods, or 59% of their mean size.", "Of descent by a hop and descent by exchange, descent by exchange is lower in r²SCAN+rVV10, PBEsol and RPBE.", "They agree on the sign of each energy that more than one of them gives."], "rates_per_second": {"about": "At 25, 100, 250 and 400 °C, for crossing one copy of that saddle from the site that its barrier counts from, by transition-state theory with no tunnelling or recrossing. Every method takes r²SCAN+rVV10's prefactors, which treat the adatom alone, on a held slab, as a quantum harmonic oscillator. The prefactors haven't been checked against measurements, and an error of 0.1 eV in a barrier changes a rate 49-fold at 25 °C and 5.6-fold at 400 °C.", "hopping on the terrace": {"prefactor": "1.5e12, 1.5e12, 1.5e12, 1.5e12 (from vibrations of 2.0, 2.2 and 3.4 THz at the site, and 2.9 and 3.5 THz across the saddle)", "note": "The barrier is under 3 kT from 25 °C in r²SCAN+rVV10, PBEsol and RPBE. The motion is then no longer by separate hops, and the rate is only a scale.", "r²SCAN+rVV10": "2.9e11, 4.0e11, 5.8e11, 7.2e11", "PBEsol": "2.8e11, 3.9e11, 5.7e11, 7.0e11", "RPBE": "3.4e11, 4.5e11, 6.4e11, 7.7e11", "fastest_over_slowest": "1.2, 1.2, 1.1, 1.1"}, "hopping along the step's foot": {"prefactor": "4.0e12, 4.0e12, 4.0e12, 4.0e12 (from vibrations of 3.4, 3.5 and 4.1 THz at the site, and 3.2 and 3.9 THz across the saddle)", "r²SCAN+rVV10": "1.1e6, 2.2e7, 7.1e8, 4.8e9", "PBEsol": "8.4e6, 1.2e8, 2.3e9, 1.2e10", "RPBE": "1.5e8, 1.2e9, 1.2e10, 4.3e10", "fastest_over_slowest": "1.4e2, 52, 17, 8.9"}, "descending by a hop": {"prefactor": "1.9e12, 1.9e12, 1.9e12, 1.9e12 (from vibrations of 2.4, 2.6 and 3.7 THz at the site, and 3.4 and 3.5 THz across the saddle)", "note": "The barrier is under 3 kT from 250 °C in RPBE, and from 400 °C in r²SCAN+rVV10. The motion is then no longer by separate hops, and the rate is only a scale.", "r²SCAN+rVV10": "4.7e9, 1.6e10, 6.2e10, 1.3e11", "PBEsol": "1.9e9, 7.4e9, 3.6e10, 8.8e10", "RPBE": "4.2e10, 9.0e10, 2.1e11, 3.5e11", "fastest_over_slowest": "23, 12, 5.9, 4"}, "descending by exchange": {"prefactor": "1.5e12, 1.5e12, 1.5e12, 1.5e12 (assumed to be that for hopping on the terrace, so these rates may be tenfold off or more)", "note": "The barrier is under 3 kT from 25 °C in r²SCAN+rVV10, PBEsol and RPBE. The motion is then no longer by separate hops, and the rate is only a scale.", "r²SCAN+rVV10": "9.6e11, 1.0e12, 1.2e12, 1.2e12", "PBEsol": "1.1e12, 1.2e12, 1.3e12, 1.3e12", "RPBE": "2.0e11, 3.0e11, 4.8e11, 6.1e11", "fastest_over_slowest": "5.5, 3.9, 2.7, 2.1"}}, "sites_and_saddles_in_r²SCAN+rVV10": {"terrace site": {"nearest_neighbours_A": "1 Al at 2.59, 1 Al at 2.62, 1 Al at 2.63", "distance_beyond_the_edge's_row_A": -3.21, "height_over_the_edge's_row_A": 1.97, "most_displaced_atom_of_the_slab": "Al, by 0.08 Å", "adatom's_Hirshfeld_moment_muB": 0.0, "change_in_the_work_function_eV": 0.0, "atoms_around_the_adatom_A": "Zn 0.00 0.00 0.00; Al -0.02 1.24 -2.27; Al 1.44 -1.26 -1.79; Al -1.48 -1.24 -1.78; Al 2.80 1.18 -2.25; Al -0.02 -3.58 -1.31; Al -2.85 1.18 -2.25"}, "saddle on the terrace": {"energy_over_the_terrace_site_eV": 0.042, "nearest_neighbours_A": "1 Al at 2.54, 1 Al at 2.55, 1 Al at 2.98", "distance_beyond_the_edge's_row_A": -3.6, "height_over_the_edge's_row_A": 1.96, "most_displaced_atom_of_the_slab": "Al, by 0.17 Å", "adatom's_Hirshfeld_moment_muB": 0.0, "change_in_the_work_function_eV": 0.01, "adatom's_rough_share_of_the_motion_along_the_path": 0.97, "atoms_around_the_adatom_A": "Zn 0.00 0.00 0.00; Al -0.85 0.89 -2.22; Al 0.70 -1.74 -1.72; Al 1.99 0.77 -2.09; Al -2.13 -1.56 -1.64; Al 0.63 3.17 -2.64; Al 3.48 -1.62 -1.71"}, "site at the brink": {"energy_over_the_terrace_site_eV": -0.036, "nearest_neighbours_A": "1 Al at 2.55, 1 Al at 2.56, 1 Al at 2.57", "distance_beyond_the_edge's_row_A": -0.68, "height_over_the_edge's_row_A": 1.87, "most_displaced_atom_of_the_slab": "Al, by 0.16 Å", "adatom's_Hirshfeld_moment_muB": 0.0, "change_in_the_work_function_eV": -0.04, "atoms_around_the_adatom_A": "Zn 0.00 0.00 0.00; Al 1.53 -1.13 -1.71; Al -1.54 -1.13 -1.70; Al -0.01 1.36 -2.18; Al 2.83 1.31 -2.20; Al -2.85 1.31 -2.20; Al -0.01 -0.77 -4.05"}, "saddle of the descent by a hop": {"energy_over_the_terrace_site_eV": 0.119, "nearest_neighbours_A": "2 Al at 2.51", "distance_beyond_the_edge's_row_A": 0.9, "height_over_the_edge's_row_A": 1.65, "most_displaced_atom_of_the_slab": "Al, by 0.24 Å", "adatom's_Hirshfeld_moment_muB": 0.0, "change_in_the_work_function_eV": -0.15, "adatom's_rough_share_of_the_motion_along_the_path": 0.99, "atoms_around_the_adatom_A": "Zn 0.00 0.00 0.00; Al 1.65 0.53 -1.81; Al -1.65 0.53 -1.81; Al 0.00 2.82 -2.26; Al -1.40 -1.60 -3.57; Al 1.40 -1.60 -3.57"}, "saddle of the descent by exchange": {"energy_over_the_terrace_site_eV": -0.025, "nearest_neighbours_A": "1 Al at 2.49, 1 Al at 2.52, 1 Al at 2.61", "distance_beyond_the_edge's_row_A": -0.75, "height_over_the_edge's_row_A": 1.75, "most_displaced_atom_of_the_slab": "Al, by 0.43 Å", "adatom's_Hirshfeld_moment_muB": 0.0, "change_in_the_work_function_eV": -0.04, "adatom's_rough_share_of_the_motion_along_the_path": 0.48, "atoms_around_the_adatom_A": "Zn 0.00 0.00 0.00; Al -1.29 -1.41 -1.60; Al 0.45 1.37 -2.07; Al 1.83 -1.07 -1.52; Al -2.38 1.20 -2.01; Al 0.37 -0.81 -3.89; Al 3.27 1.30 -2.09"}, "site at the step's foot": {"energy_over_the_terrace_site_eV": -0.816, "nearest_neighbours_A": "2 Al at 2.59, 2 Al at 2.61, 1 Al at 2.69", "distance_beyond_the_edge's_row_A": 2.17, "height_over_the_edge's_row_A": -0.25, "most_displaced_atom_of_the_slab": "Al, by 0.23 Å", "adatom's_Hirshfeld_moment_muB": 0.0, "change_in_the_work_function_eV": -0.01, "atoms_around_the_adatom_A": "Zn 0.00 0.00 0.00; Al 1.50 0.03 -2.11; Al -1.50 0.03 -2.11; Al -1.47 2.15 -0.18; Al 1.47 2.15 -0.18; Al 0.00 -2.31 -1.38; Al 0.00 2.42 -2.60; Al -2.83 -2.38 -1.59; Al 2.83 -2.38 -1.59"}, "saddle along the step's foot": {"energy_over_the_terrace_site_eV": -0.427, "nearest_neighbours_A": "1 Al at 2.52, 1 Al at 2.67, 2 Al at 2.74", "distance_beyond_the_edge's_row_A": 2.82, "height_over_the_edge's_row_A": -0.25, "most_displaced_atom_of_the_slab": "Al, by 0.33 Å", "adatom's_Hirshfeld_moment_muB": 0.0, "change_in_the_work_function_eV": -0.01, "adatom's_rough_share_of_the_motion_along_the_path": 0.92, "atoms_around_the_adatom_A": "Zn 0.00 0.00 0.00; Al 0.00 0.71 -2.42; Al 0.00 2.65 -0.32; Al 1.40 -1.72 -1.60; Al -1.40 -1.72 -1.60; Al 2.82 0.65 -2.10; Al -2.82 0.65 -2.10; Al 2.84 2.78 -0.31; Al -2.85 2.78 -0.31"}}, "clean_surface": {"work_function_eV": {"r²SCAN+rVV10": 4.23, "PBEsol": 4.17, "RPBE": 4.04}}, "free_atom": {"moment_muB": {"r²SCAN+rVV10": 0.0, "PBEsol": 0.0, "RPBE": 0.0}}, "run_times": ["r²SCAN+rVV10 relaxation of a bulk metal in the DFT code (1 atoms): 7 s on 8 vCPUs (AMD EPYC).", "r²SCAN+rVV10 relaxation of a clean slab (80 atoms): 116 s on 16 vCPUs (AMD EPYC).", "search for sites and paths on the learned potential PET-MAD-S v1.6.0 (81 atoms): 291 s on 8 vCPUs (Intel Xeon).", "r²SCAN+rVV10 single points that steer the search in the DFT code, 5 runs (81 atoms): 11 to 17 s each on one H100.", "search for sites and paths on the learned potential PET-MAD-S v1.6.0, corrected to the DFT points so far, 4 runs (81 atoms): 202 to 365 s each on 8 vCPUs (AMD EPYC, Intel Xeon).", "r²SCAN+rVV10 points that settle a minimum, and its search for lower states, in the DFT code, 4 runs (81 atoms): 25 to 38 s each on one H100.", "r²SCAN+rVV10 points that settle a saddle, and its search for lower states, in the DFT code, 4 runs (81 atoms): 24 to 44 s each on one H100.", "r²SCAN+rVV10 single point of a clean slab, with the search for lower states, in the DFT code (80 atoms): 119 s on 16 vCPUs (AMD EPYC).", "r²SCAN+rVV10 states of a free atom in the DFT code (1 atoms): 23 s on 8 vCPUs (AMD EPYC).", "r²SCAN+rVV10 single points for the adatom's vibrations in the DFT code, 6 runs (81 atoms): 16 to 25 s each on one H100.", "PBEsol relaxation of a bulk metal in the DFT code (1 atoms): 5 s on 8 vCPUs (AMD EPYC).", "PBEsol relaxation of a clean slab, 2 runs (80 atoms): 12 to 68 s each on 16 vCPUs (AMD EPYC).", "PBEsol single point of a clean slab, with the search for lower states, in the DFT code (80 atoms): 74 s on 16 vCPUs (AMD EPYC).", "PBEsol states of a free atom in the DFT code (1 atoms): 11 s on 8 vCPUs (AMD EPYC).", "PBEsol points that settle a minimum, and its search for lower states, in the DFT code, 3 runs (81 atoms): 27 to 29 s each on one H100.", "PBEsol points that settle a saddle, and its search for lower states, in the DFT code, 4 runs (81 atoms): 22 to 47 s each on one H100.", "RPBE relaxation of a bulk metal in the DFT code (1 atoms): 6 s on 8 vCPUs (AMD EPYC).", "RPBE relaxation of a clean slab, 2 runs (80 atoms): 13 to 66 s each on 16 vCPUs (AMD EPYC).", "RPBE single point of a clean slab, with the search for lower states, in the DFT code (80 atoms): 107 s on 16 vCPUs (AMD EPYC).", "RPBE states of a free atom in the DFT code (1 atoms): 7 s on 8 vCPUs (AMD EPYC).", "RPBE points that settle a minimum, and its search for lower states, in the DFT code, 3 runs (81 atoms): 21 to 45 s each on one H100.", "RPBE points that settle a saddle, and its search for lower states, in the DFT code, 4 runs (81 atoms): 33 to 53 s each on one H100."]}